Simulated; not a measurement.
{"formula": "Sb2S3", "space_group": "Pnma", "property": "surface energy and band edges", "of": {"face": "(2 0 1)", "termination": "S, with 2 Sb at 1.09 Å beneath it as cut"}, "method": {"name": "r²SCAN+rVV10 on a slab, with HSE06 for the band edges that are marked so", "program": "our DFT code", "known_error": "In our tests on ten faces, ionisation energies were on average 0.4 eV off in HSE06 and 0.8 in r²SCAN, and up to 1.1 and 1.7 too low (MgO), and seven faces' affinities 0.3 and 0.4 eV off on average, and up to 0.9 and 1.2; the surface energy is untested."}, "notes": ["The band edges are the crystal's own, and leave out the face's states in the gap.", "Layers, chains or molecules can stay where the learned potential left them, with forces under the limit, so the outer atoms' moves are unsure.", "The cut breaks 4.1 Sb–S (2.84 Å) bonds per nm², besides 2.1 Sb–S (3.16 Å) contacts, for the two new faces together.", "The slab is bare and stoichiometric. A learned potential (PET-OMat) chose its cut and starting positions, from which r²SCAN+rVV10 relaxed it, with its middle held. A reconstruction may have been missed.", "The values leave out spin–orbit coupling.", "The remaining notes are on the crystal's structure and ground state.", "The gap in r²SCAN+rVV10 is typically 20 to 30% too narrow, by our tests."], "caution": "The crystal's structure or ground state is in some doubt; see the notes after the results.", "structure": {"cell": {"a": 11.479, "b": 3.842, "c": 11.214}, "sites": [["Sb", "4c", 0.0289, 0.25, 0.1732], ["Sb", "4c", 0.3526, 0.25, 0.965], ["S", "4c", 0.0496, 0.25, 0.6223], ["S", "4c", 0.2046, 0.25, 0.3091], ["S", "4c", 0.376, 0.25, 0.5608]], "relaxed_in": "r²SCAN+rVV10", "starting_structure": "a measured one from the Crystallography Open Database", "slab": {"atoms": 80, "thickness_A": 20.4, "surface_cell": {"a": 3.84, "b": 25.2, "gamma": 90.0}}}, "values": {"surface_energy_J_per_m2": 0.3, "ionisation_energy_eV": 5.59, "electron_affinity_eV": 4.12, "ionisation_energy_hse06_eV": 5.76, "electron_affinity_hse06_eV": 3.94, "gap_at_face_eV": 1.23, "filled_surface_states_above_valence_top_eV": 0.1, "empty_surface_states_below_conduction_bottom_eV": 0.14, "tensile_surface_stress_averaged_over_directions_N_per_m": 0.2, "outer_atoms_move_out_from_slab_middle_A": {"S": -0.12}}, "ground_state": {"method": "r²SCAN+rVV10", "program": "our DFT code", "energy_above_hull_meV_per_atom": 0, "magnetic_order": "none"}, "notes_on_the_results": {"notes": ["Another cut of this face gives 0.29 J/m², as the mean of its two sides.", "The remaining notes are on the crystal's structure and ground state.", "Only estimates put some other structures of this formula higher, so one may still be lower. They rest partly on a stored DFT result in ABINIT's r²SCAN, shifted by a fit to the scale of our DFT code's r²SCAN+rVV10, and partly on a structure that a learned potential relaxed, and DFT didn't."]}, "run_times": {"this_property": ["The learned potential PET-OMat, first guess at the structure, which DFT may not use (20 atoms): 7 s on 4 vCPUs (Intel Xeon).", "The learned potential PET-OMat, screening and relaxations of candidate slabs, 3 runs (at most 128 atoms): from 61 s (1 face) to 7.3 min (14 faces) on 16 vCPUs (AMD EPYC), summing to 10 min.", "Our DFT code, r²SCAN+rVV10 relaxation in a fixed cell, 8 runs (cell with vacuum): from 54 s (20 atoms, 10 k-points, 5 steps) to 19 min (80 atoms, 5 k-points, 9 steps) on 16 vCPUs (AMD EPYC), summing to 60 min.", "Our DFT code, r²SCAN+rVV10 single point, 5 runs (20 atoms): from 21 s (36 k-points) to 51 s (12 k-points, cell with vacuum) on 4 vCPUs (AMD EPYC), summing to 2.9 min.", "Our DFT code, r²SCAN+rVV10 single point, 11 runs (cell with vacuum): from 37 s (40 atoms, 12 k-points) to 2.2 min (80 atoms, 6 k-points) on 16 vCPUs, summing to 15 min.", "Our DFT code, r²SCAN+rVV10 single point with band energies, 4 runs (cell with vacuum): from 2.2 min (40 atoms, 12 k-points, bands at 21 k-points) to 9.9 min (80 atoms, 6 k-points, bands at 15 k-points) on 16 vCPUs (AMD EPYC), summing to 20 min.", "Our DFT code, r²SCAN+rVV10 single point with band energies, 2 runs (20 atoms, bands at 1 k-point): 34 s (24 k-points) and 36 s (32 k-points) on 4 vCPUs (AMD EPYC).", "Our DFT code, HSE06 single point with band energies (20 atoms, 32 k-points, bands at 1 k-point): 2.9 min on 32 vCPUs (AMD EPYC).", "Our DFT code, HSE06 single point, 3 runs (cell with vacuum): from 3.2 min (20 atoms, 8 k-points) to 80 min (60 atoms, 4 k-points) on 16 vCPUs, summing to 1.7 h.", "Our DFT code, HSE06 single point (60 atoms, 4 k-points, cell with vacuum): 14 min on 32 vCPUs (AMD EPYC).", "Together these used 64 vCPU-hours.", "These runs were for 4 cuts of its faces together."]}}